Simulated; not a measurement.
{"formula": "V4GaAlN2", "space_group": "P-6m2", "property": "surface energy and work function", "of": {"face": "(0 0 0 1)", "terminations": ["Ga, with V at 2.12 Å beneath it as cut", "V, with N at 1.13 Å, V at 2.28 Å and Al at 4.45 Å beneath it as cut"]}, "method": {"name": "r²SCAN on a slab", "program": "dft", "known_error": "In our r²SCAN tests on four faces of Fe and Ni, work functions were 0.25 to 1.0 eV too low, and Fe's mean surface energy matched measurement; other magnets' are untested."}, "notes": ["The slab was started in the crystal's magnetic order, and no other was tried at the face.", "The surface stress is rough: in our test on one face of a metal, it went from 0.8 to 1.9 N/m with the mesh and the thickness.", "The moments are sizes, for each element's outermost atoms, however deep those lie. Each is within a sphere whose radius is about 0.4 of its atom's shortest bond, so a change in that bond at the face changes the value by that alone.", "The cut breaks 42.3 V–Ga (2.67 to 2.69 Å) bonds per nm², for the two new faces together.", "The slab's two sides differ, so its energy and stress are their means, and any pair of numbers is in the order of the terminations.", "The slab is bare and stoichiometric. A learned potential (PET-OMat) chose its cut and starting positions, from which r²SCAN relaxed it, with its middle held. A reconstruction may have been missed, and no other thickness was tried.", "The remaining notes are on the crystal's structure and ground state.", "r²SCAN can give a metal moments that are too large, or that the real one lacks, and can choose the wrong order."], "caution": "The crystal's structure or ground state is in some doubt; see the notes after the results.", "structure": {"cell": {"a": 2.862, "c": 13.137}, "sites": [["V", "2g", 0, 0, 0.3348], ["V", "2h", "1/3", "2/3", 0.1614], ["Ga", "1a", 0, 0, 0], ["Al", "1d", "1/3", "2/3", 0.5], ["N", "2i", "2/3", "1/3", 0.2478]], "relaxed_in": "r²SCAN", "starting_structure": "a calculated one, made by putting other elements into a structure from the Materials Project or the Crystallography Open Database and relaxing it with the learned potential PET-OMat", "slab": {"atoms": 16, "thickness_A": 13.1, "surface_cell": {"a": 2.87, "b": 4.94, "gamma": 90.0}}}, "values": {"mean_surface_energy_J_per_m2": 2.44, "work_function_eV": [4.61, 4.87], "mean_tensile_surface_stress_averaged_over_directions_N_per_m": 1.5, "outer_atoms_move_out_from_slab_middle_A": [{"Ga": 0.06}, {"V": -0.06}], "moment_within_spheres_of_topmost_atoms_μB": [{"V": 0.87}, {"V": 0.8}], "their_moment_within_spheres_in_the_crystal_μB": [{"V": 0.74}, {"V": 0.74}]}, "ground_state": {"method": "r²SCAN", "program": "dft", "energy_above_hull_meV_per_atom": 46, "magnetic_order": "antiferromagnetic"}, "notes_on_the_results": {"notes": ["Another cut of this face gives 2.34 J/m².", "The remaining notes are on the crystal's structure and ground state.", "In its magnetic order, a distortion strains the crystal by up to 0.3%, which is averaged out in the structure that is given."]}, "run_times": {"this_property": ["The learned potential PET-OMat, first guess at the structure, which DFT may not use (16 atoms): 12 s on 4 vCPUs (AMD EPYC).", "The learned potential PET-OMat, screening and relaxations of candidate slabs, 4 runs: from 78 s (at most 96 atoms, 1 face) to 3.9 min (at most 96 atoms, 9 faces) on 16 vCPUs, summing to 8.2 min.", "r²SCAN relaxation in a fixed cell, 4 runs (spin-polarised, cell with vacuum): from 30 s (16 atoms, 104 k-points, 4 steps) to 9.7 min (80 atoms, 21 k-points, 7 steps) on 16 vCPUs, summing to 13 min.", "r²SCAN single point, 4 runs (spin-polarised): from 46 s (16 atoms, 1,330 k-points) to 3.4 min (48 atoms, 95 k-points, cell with vacuum) on 16 vCPUs, summing to 9.2 min.", "r²SCAN single point, 2 runs (16 atoms, spin-polarised): 4.1 min (1,045 k-points) and 12 min (209 k-points, cell with vacuum) on 4 vCPUs.", "r²SCAN single point, 2 runs (spin-polarised, cell with vacuum): 8 s (32 atoms, 114 k-points) and 14 s (80 atoms, 50 k-points) on one H100 GPU.", "r²SCAN relaxation in a fixed cell (80 atoms, 21 k-points, spin-polarised, cell with vacuum, 6 steps): 12 min on 16 vCPUs (Intel Xeon).", "r²SCAN single point (80 atoms, 50 k-points, spin-polarised, cell with vacuum): 18 min on 16 vCPUs (Intel Xeon).", "Together these used 17 vCPU-hours and 22 s of an H100.", "These runs were for 5 cuts of its faces together."]}}